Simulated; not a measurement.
{"formula": "C11H15N3OS", "space_group": "P-1", "property": "Bader charges", "method": {"name": "r²SCAN+rVV10, with Bader's analysis of the density", "program": "our DFT code", "known_error": "In our tests on over 100 crystals, our DFT code's and VASP's mean charges of an element differed by 0.01 e in the median, and by about 0.3 e at most, in perchlorates, where our DFT code's match a calculation with all the electrons."}, "notes": ["Sites are numbered by element in the order of the structure's list, and are given only where an element's atoms differ by 0.05 e or more.", "A Bader charge is not an oxidation state: in a salt it's usually smaller, and in an alloy it also counts how the atoms share the space.", "Our own script averages the atoms' charges, and gives any maximum of the density on a bond between two like atoms of a non-metal or metalloid to those atoms.", "The remaining notes are on the crystal's structure and ground state.", "In a crystal of molecules, the gap in r²SCAN+rVV10 was typically 35 to 45% narrower than by G₀W₀ in our tests."], "values": {"mean_charges_e": {"C": 0.37, "H": 0.06, "O": -1.24, "N": -1.3, "S": 0.16}, "charges_of_unlike_sites_e": {"C1": -0.1, "C2": -0.01, "C3": 0.04, "C4": 1.05, "C5": 0.93, "C6": -0.02, "C7": 0.03, "C8": 0.57, "C9": 0.1, "C10": 0.03, "C11": 1.45, "H1": 0.01, "H2": 0.03, "H3": 0.08, "H4": 0.0, "H5": 0.05, "H6": 0.0, "H7": 0.04, "H8": 0.03, "H9": 0.06, "H10": 0.0, "H11": 0.02, "H12": 0.55, "H13": 0.01, "H14": 0.03, "H15": 0.02, "N1": -1.26, "N2": -1.29, "N3": -1.35}, "mean_basin_volumes_Å3": {"C": 8.4, "H": 6.5, "O": 18.6, "N": 16.9, "S": 25.2}}, "structure": {"cell": {"a": 4.525, "b": 9.555, "c": 13.462, "alpha": 88.03, "beta": 87.79, "gamma": 78.3}, "sites": [["C", "2i", 0.0417, 0.4227, 0.1335], ["C", "2i", 0.0816, 0.3459, 0.7781], ["C", "2i", 0.2088, 0.4532, 0.836], ["C", "2i", 0.25, 0.8049, 0.8627], ["C", "2i", 0.2674, 0.9576, 0.3147], ["C", "2i", 0.3354, 0.3561, 0.5261], ["C", "2i", 0.363, 0.3237, 0.4159], ["C", "2i", 0.4198, 0.8616, 0.7078], ["C", "2i", 0.4412, 0.0356, 0.2538], ["C", "2i", 0.4461, 0.8265, 0.6007], ["C", "2i", 0.4638, 0.0097, 0.1491], ["H", "2i", 0.042, 0.6027, 0.2859], ["H", "2i", 0.0721, 0.7054, 0.1758], ["H", "2i", 0.1426, 0.3628, 0.1984], ["H", "2i", 0.1388, 0.3302, 0.3856], ["H", "2i", 0.2208, 0.46, 0.0897], ["H", "2i", 0.2105, 0.4646, 0.5386], ["H", "2i", 0.2184, 0.2817, 0.5668], ["H", "2i", 0.263, 0.2623, 0.7498], ["H", "2i", 0.2195, 0.8312, 0.5734], ["H", "2i", 0.3228, 0.4008, 0.9017], ["H", "2i", 0.3782, 0.4951, 0.7904], ["H", "2i", 0.3586, 0.9153, 0.9823], ["H", "2i", 0.4677, 0.4019, 0.3738], ["H", "2i", 0.4557, 0.0945, 0.4424], ["H", "2i", 0.4418, 0.6549, 0.4425], ["O", "2i", 0.3455, 0.9229, 0.1067], ["N", "2i", 0.1191, 0.8962, 0.3645], ["N", "2i", 0.2649, 0.7822, 0.7669], ["N", "2i", 0.3709, 0.9056, 0.9049], ["S", "2i", 0.0732, 0.7037, 0.947]], "relaxed_in": "r²SCAN+rVV10", "starting_structure": "a measured one from the Crystallography Open Database"}, "ground_state": {"method": "r²SCAN+rVV10", "program": "our DFT code", "energy_above_hull_meV_per_atom": 166, "magnetic_order": "none"}, "notes_on_the_results": {"notes": ["The remaining notes are on the crystal's structure and ground state.", "Its volume ends 5% smaller than in the measured structure from which it began. The calculation leaves out thermal and zero-point expansion."]}, "run_times": {"this_property": ["Our DFT code, r²SCAN+rVV10 single point with Bader charges (62 atoms, 80 k-points): 38 s on 16 vCPUs (AMD EPYC)."]}}